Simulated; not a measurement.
{"property": "how strain changes a point defect's energies", "host": "bcc W", "formula": "W", "defect": "In on a site of W", "symbol": "In_W", "method": "Plane-wave PAW DFT, in a supercell of 128 sites with 6×6×6 k-points, Methfessel–Paxton smearing of 0.2 eV and the defect's own symmetry, at 0 K and without vibrations, dispersion or spin–orbit coupling. It started on that site and was rattled and relaxed, and no other site was searched. PBEsol relaxed the atoms to 0.005 eV/Å without strain, and to 0.01 at each strain of the series. r²SCAN and RPBE each moved the atoms again, without strain. Each method has its own lattice and elastic constants, and its cutoff's middle is 390 eV in PBEsol, 450 eV in r²SCAN and 390 eV in RPBE. Each relaxed cell was searched for lower electronic states of that symmetry. A strained one starts from the unstrained structure and magnetic order, so another form may come lower under strain. Dipoles come from the stress less the perfect supercell's, averaged over the defect's own symmetry.", "known_error": "On about 4×4×4 k-points the main method (PBEsol, or RPBE in Fe, Co and Ni) missed 63 measured volumes of solutes and vacancies in elemental metals by just over 25% of their mean size on average, with every clear sign right, which narrowly fails a mark that was set beforehand. It was worst in iron and for both vacancies that were checked, whose contractions came out about twice the measured ones. No compound was checked. The series' departures from straight lines depend on the k-mesh, and are unsure.", "definitions": "Strain and stress are positive in tension. The conventional cell's a lies along x and its b in the plane of x and y, and tensors are listed as xx, yy, zz, yz, xz and xy. The elastic dipole is minus the formation energy's slope in the strain, with the atoms' chemical potentials fixed. The relaxation volume is that energy's slope in the pressure, where 1 Å³ is 6.24 meV/GPa. It's the crystal's change of volume at a fixed number of sites. An atom's listed neighbours are only its nearest, and may leave out bonds that are over about a tenth longer. Under biaxial strain the crystal is a film on the named plane with a free face, and under uniaxial stress a bar along the named direction with free sides, both by linear elasticity.", "notes": [], "host_crystal": {"space_group": "Im-3m", "a_b_c_Å": {"PBEsol": [3.154, 3.154, 3.154], "r²SCAN": [3.169, 3.169, 3.169], "RPBE": [3.197, 3.197, 3.197]}, "volume_per_atom_Å3": {"PBEsol": 15.69, "r²SCAN": 15.91, "RPBE": 16.34}, "bulk_modulus_GPa": {"PBEsol": 322, "r²SCAN": 319, "RPBE": 293}, "elastic_constants_in_PBEsol_GPa": {"C11": 549, "C12": 209, "C44": 149}}, "structure_in_PBEsol": {"point_group_within_0.04_Å": "m-3m", "in_words": "One In has 8 W at 2.80 Å, and lies on a site of W, which in the perfect crystal has 8 neighbours at a mean 2.73 Å.", "nearest_atoms_Å": ["In 0.00 0.00 0.00", "W 1.61 1.61 -1.61", "W -1.61 -1.61 1.61", "W -1.61 -1.61 -1.61", "W -1.61 1.61 -1.61", "W 1.61 1.61 1.61", "W 1.61 -1.61 -1.61", "W 1.61 -1.61 1.61", "W -1.61 1.61 1.61"]}, "Bader_charges_and_volumes_in_PBEsol": "In +0.08 e and 15.1 Å³", "elastic_dipole_eV": {"PBEsol": [6.7, 6.7, 6.7, 0.0, 0.0, 0.0], "r²SCAN": [7.0, 7.0, 7.0, 0.0, 0.0, 0.0], "RPBE": [7.1, 7.1, 7.1, 0.0, 0.0, 0.0]}, "relaxation_volume_Å3": {"PBEsol": 3.3, "r²SCAN": 3.5, "RPBE": 3.9}, "slopes_of_the_formation_energy": {"meV_per_%_of_biaxial_strain": {"(1 1 0)": {"PBEsol": -78, "r²SCAN": -84, "RPBE": -85}}, "meV_per_%_of_strain_under_uniaxial_stress": {"[1 0 0]": {"PBEsol": -30, "r²SCAN": -33, "RPBE": -32}}}, "agreement_of_the_methods": "Each of the defect's volumes and slopes has 3 methods. Of the 3 that aren't close to zero, they agree on every sign, and their range is a median 9% of the largest size.", "series_in_PBEsol": {"hydrostatic_pressure": {"volume_change_%": [-1.5, 0.0, 1.5], "pressure_GPa": [5.0, 0.0, -4.67], "defect": {"change_in_formation_energy_meV": [98, 0, -101], "mean_distance_from_In_to_its_8_nearest_W_Å": [2.78, 2.796, 2.813]}}, "biaxial_strain_on_(1 1 0)": {"strain_%": [-2.0, -1.0, 0.0, 1.0, 2.0], "stress_GPa": [-12.59, -5.97, 0.0, 5.35, 10.14], "volume_change_per_unit_strain": 1.17, "defect": {"change_in_formation_energy_meV": [142, 73, 0, -83, -171], "mean_distance_from_In_to_its_8_nearest_W_Å": [2.772, 2.784, 2.796, 2.809, 2.822]}}, "uniaxial_stress_along_[1 0 0]": {"strain_%": [-1.0, 0.0, 1.0], "stress_GPa": [-4.45, 0.0, 4.21], "volume_change_per_unit_strain": 0.45, "defect": {"change_in_formation_energy_meV": [22, 0, -37], "mean_distance_from_In_to_its_8_nearest_W_Å": [2.792, 2.796, 2.801]}}}, "run_times": ["PBEsol relaxation, in the DFT code (128 atoms): 54 s on 32 vCPUs (AMD EPYC).", "PBEsol relaxation and search for lower states of the perfect supercell, in the DFT code (128 atoms): 66 s on 32 vCPUs (AMD EPYC).", "PBEsol relaxation and search for lower states, in the DFT code (128 atoms): 230 s on 32 vCPUs (AMD EPYC).", "PBEsol relaxations and searches for lower states under strain of the perfect supercell, in the DFT code, 3 runs (128 atoms): 230 to 774 s each on 32 vCPUs (AMD EPYC).", "PBEsol relaxations and searches for lower states under strain, in the DFT code, 3 runs (128 atoms): 1,156 to 2,461 s each on 32 vCPUs (AMD EPYC, Intel Xeon).", "r²SCAN relaxation and search for lower states of the perfect supercell, in the DFT code (128 atoms): 96 s on 32 vCPUs (AMD EPYC).", "r²SCAN relaxation and search for lower states, in the DFT code (128 atoms): 2,147 s on 32 vCPUs (Intel Xeon).", "RPBE relaxation and search for lower states of the perfect supercell, in the DFT code (128 atoms): 68 s on 32 vCPUs (AMD EPYC).", "RPBE relaxation and search for lower states, in the DFT code (128 atoms): 551 s on 32 vCPUs (Intel Xeon)."]}